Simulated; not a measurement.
{"formula": "SrFe3(P2O7)2", "space_group": "P2_1/c", "property": "lattice thermal conductivity", "of": {"temperature_K": 600}, "method": {"name": "the phonons' Boltzmann equation with three-phonon, four-phonon and isotope scattering but none by spins, and wave-like tunnelling between branches, on forces from r²SCAN+U", "program": "The DFT code, phono3py 4.13 and FourPhonon 1.3, with our own scripts for the force constants", "known_error": "In our test of r²SCAN near 300 K on 44 crystals that are bonded in three dimensions, it lay typically 13% above single crystals' measured values and 50% above polycrystals', and one in ten was off by a factor of 2. None of those was a metal or a magnet, or held hydrogen."}, "notes": ["The crystal is taken as perfectly ordered, and any mixing of its elements on one kind of site, as in a solid solution, would usually lower the conductivity, and greatly if their masses differ widely.", "The conductivity is a mean over directions, for the perfect lattice as it is at 0 K, whether or not that survives to this temperature.", "The force constants were fitted to the forces in 70 randomly displaced supercells, with Born charges found by perturbation theory with PBEsol+U, on the crystal as relaxed in that, with a U of 3.5 eV on Fe.", "The forces are those of the antiferromagnetic state that was calculated, at 0 K. Heat that the spins carry is left out, and so is their scattering of phonons. That scattering would lower the lattice's part, above all where the spins are disordered. In our test at 300 K, MnF₂, MnO and MnTe, and NiO and Fe₂O₃ with a U, came out at 0.7 to 1.4 times their measured conductivities, but Cr₂O₃ at 3.4 times.", "The strongest bonds set the cubic forces' share, which says little of a loosely held atom.", "The carriers' medians are weighted by the heat that each mode carries, and that of the free path needn't be the product of the other two. These medians follow whichever modes still carry the heat, so more scattering can raise them.", "Branches are counted from the lowest at each wavevector.", "The phonons' mesh has 125 wavevectors, and a listed mode's share of the heat is that of all its equivalent wavevectors together. The modes nearest Γ also stand for the longer waves that the mesh misses, so their shares, and those of the lowest frequencies, depend on the mesh.", "Tunnelling between branches is in the conductivity, and is left out of the shares of the heat and of the medians.", "An element's sites are numbered in the order in which the structure lists them.", "The heat capacity and the diffusivity too are the vibrations' alone.", "Wavevectors q are in the reciprocal axes of the conventional cell.", "The remaining notes are on the crystal's structure and ground state.", "In our tests on oxides, the gap in r²SCAN with a U missed measured ones by 0.5 eV on average, and was about as often too wide as too narrow.", "r²SCAN+U can choose the wrong magnetic order, or give one to a crystal that really has none."], "values": {"conductivity_W_per_m_K": 1.8, "conductivity_by_axis_W_per_m_K": {"a": 1.9, "b": 1.6, "c": 1.9}, "isotopically_pure_conductivity_W_per_m_K": 1.8, "conductivity_in_100_nm_grains_W_per_m_K": 1.6, "conductivity_by_axis_within_one_100_nm_grain_W_per_m_K": {"a": 1.7, "b": 1.5, "c": 1.7}, "frequency_below_which_heat_is_carried_in_100_nm_grains_cm-1": {"50%": 65, "90%": 216}, "percent_of_heat_by_the_lowest_three_branches_in_100_nm_grains": 65, "lattice_thermal_diffusivity_mm2_per_s": 0.59, "isochoric_heat_capacity_MJ_per_m3_K": 3.03, "heat_carriers": {"median_free_path_nm": 11, "median_speed_km_per_s": 3.1, "median_lifetime_ps": 3.3, "percent_of_heat_capacity_that_carries_half_the_heat": 0.5}, "frequency_below_which_heat_is_carried_cm-1": {"50%": 60, "90%": 199}, "percent_of_heat_by_frequency_cm-1": {"0 to 50": 30, "50 to 100": 44, "100 to 150": 11, "150 to 200": 5, "200 to 250": 3, "250 to 300": 1, "300 to 350": 0, "350 to 400": 1, "over 400": 5}, "percent_of_heat_by_branch": {"1": 25, "2": 25, "3": 20, "4": 1, "5": 2, "6": 1, "7 to 132": 26}, "modes_that_carry_the_most_heat": [{"branch": 3, "at": "q = (0, 0, 1/5)", "equivalent_wavevectors": 2, "frequency_cm-1": 52, "speed_km_per_s": 6.8, "lifetime_ps": 6.0, "percent_of_heat": 4.6}, {"branch": 3, "at": "q = (1/5, 0, −1/5)", "equivalent_wavevectors": 2, "frequency_cm-1": 60, "speed_km_per_s": 5.8, "lifetime_ps": 4.5, "percent_of_heat": 3.2}, {"branch": 1, "at": "q = (0, 1/5, 1/5)", "equivalent_wavevectors": 4, "frequency_cm-1": 38, "speed_km_per_s": 3.2, "lifetime_ps": 8.3, "percent_of_heat": 2.9}, {"branch": 3, "at": "q = (1/5, 0, 0)", "equivalent_wavevectors": 2, "frequency_cm-1": 60, "speed_km_per_s": 5.8, "lifetime_ps": 3.8, "percent_of_heat": 2.6}, {"branch": 2, "at": "q = (1/5, 0, −1/5)", "equivalent_wavevectors": 2, "frequency_cm-1": 35, "speed_km_per_s": 3.5, "lifetime_ps": 10, "percent_of_heat": 2.6}, {"branch": 3, "at": "q = (1/5, 1/5, −1/5)", "equivalent_wavevectors": 4, "frequency_cm-1": 77, "speed_km_per_s": 5.0, "lifetime_ps": 3.0, "percent_of_heat": 2.6}, {"branch": 3, "at": "q = (0, 1/5, 0)", "equivalent_wavevectors": 2, "frequency_cm-1": 51, "speed_km_per_s": 5.5, "lifetime_ps": 3.6, "percent_of_heat": 2.4}, {"branch": 2, "at": "q = (0, 1/5, 0)", "equivalent_wavevectors": 2, "frequency_cm-1": 33, "speed_km_per_s": 3.7, "lifetime_ps": 8.0, "percent_of_heat": 2.3}], "heat_capacity_weighted_anharmonic_linewidth_percent_of_frequency": 4.0, "cubic_forces_at_classical_thermal_displacements_percent_of_harmonic": 19, "four_phonon_percent_of_heat_carrying_phonons_scattering": 12, "tunnelling_percent_of_conductivity": 36}, "structure": {"cell": {"a": 7.569, "b": 7.756, "c": 9.605, "beta": 112.14}, "sites": [["Sr", "2a", 0, 0, 0], ["Fe", "2b", 0.5, 0, 0], ["Fe", "4e", 0.3104, 0.1236, 0.4715], ["P", "4e", 0.1026, 0.0544, 0.7033], ["P", "4e", 0.3875, 0.7048, 0.1932], ["O", "4e", 0.0971, 0.5108, 0.8049], ["O", "4e", 0.1171, 0.1789, 0.5876], ["O", "4e", 0.184, 0.6302, 0.1794], ["O", "4e", 0.2245, 0.1116, 0.865], ["O", "4e", 0.3416, 0.6246, 0.6099], ["O", "4e", 0.4713, 0.578, 0.1141], ["O", "4e", 0.5002, 0.7163, 0.3618]], "relaxed_in": "r²SCAN+U (U = 2.5 eV on Fe)", "starting_structure": "a calculated one from the Materials Project"}, "ground_state": {"method": "r²SCAN+U", "program": "dft", "energy_above_hull_meV_per_atom": 0, "magnetic_order": "antiferromagnetic"}, "notes_on_the_results": {"notes": ["The conductivity would be 10% higher without four-phonon scattering, and unchanged in the relaxation-time approximation.", "Our own correction for the longest sound waves, which phono3py's mesh samples poorly, gives 12% of the conductivity.", "The grains' walls are taken to scatter every phonon. The conductivity in grains includes 0.65 W/(m K) of tunnelling, which was calculated again with the walls' scattering added to the modes' widths. The values by axis within one grain include tunnelling.", "Tunnelling isn't calculated again for the mean values without four-phonon scattering and with one isotope of each element, but is held at 0.64 W/(m K).", "By the fitted force constants, the lowest optical mode at Γ is 78 cm⁻¹, with 63% of its kinetic energy on Sr, 16% on O and 13% on Fe; and the lowest mode of the waves that double the cell, at q = (0, 0, 1/2), is 64 cm⁻¹, with 34% of its kinetic energy on O, 25% on Sr, 23% on Fe (14% on Fe2) and 17% on P. A mode can be low because its atoms are heavy, so these shares needn't show which atom is held most loosely.", "A separate calculation of its harmonic spectrum, by frozen waves, found no imaginary mode at its own wavevectors."]}, "run_times": {"this_property": ["Drawing of randomly displaced supercells: 7 s on 4 vCPUs (AMD EPYC).", "r²SCAN+U single point, 74 runs (spin-polarised): from 38 s (132 atoms, 2 k-points) to 15 min (220 atoms, 4 k-points) on 16 vCPUs (AMD EPYC), summing to 3.1 h.", "PBEsol+U single point, 3 runs (44 atoms, spin-polarised): from 27 s (3×3×3 k-mesh) to 58 s (80 k-points) on 16 vCPUs (AMD EPYC), summing to 2.0 min.", "PBEsol+U search for the lowest filling of the orbitals (44 atoms, 6 k-points, spin-polarised, light settings): 1.9 min on 4 vCPUs (AMD EPYC).", "PBEsol+U relaxation (44 atoms, 3×3×3 k-mesh, spin-polarised, 7 steps): 83 s on 16 vCPUs (AMD EPYC).", "PBEsol+U single point with band energies, 2 runs (44 atoms, 80 k-points, spin-polarised): 1.8 min (bands at 76 k-points) and 2.6 min (bands at 116 k-points) on 16 vCPUs (AMD EPYC).", "PBEsol+U DFPT permittivity and Born charges with their ground state (44 atoms, 3×3×3 k-mesh, 4×4×4 k-mesh for the field's response in a reduced basis, spin-polarised): 14 min on 16 vCPUs (AMD EPYC).", "phono3py and FourPhonon, phonon Boltzmann transport with three-phonon scattering and randomly sampled four-phonon processes, after a fit of force constants to given forces (44 atoms, 125 three-phonon q-points): 19 min on 16 vCPUs (AMD EPYC).", "Together these used 61 vCPU-hours."]}}